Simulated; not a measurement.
{"formula": "Ba3PuSe7", "space_group": "Imm2", "property": "refractive index and optical absorption", "method": {"name": "r²SCAN+rVV10 by independent particles, moved to HSE06's gap, without excitons, local fields, phonons or spin–orbit coupling", "program": "dft", "known_error": "We have no test on magnets, and in our tests on 54 other crystals with direct gaps over 1.2 eV, it missed the refractive index measured below the gap by 3% on average."}, "notes": ["Spin–orbit coupling, which is left out, splits a partly filled f shell, and may change the gap and this spectrum markedly.", "The onsets share the error of HSE06's gap. We have no test on such magnets, and in our tests on four magnetic dioxides of actinides HSE06 missed the measured gap by 0.3 eV on average.", "The remaining notes are on the crystal's structure and ground state.", "A partly filled 5f shell has several states in r²SCAN, and a calculation can end in one that is up to 0.1 eV per atom above the lowest, with another gap and another ranking of the magnetic orders.", "r²SCAN puts the filled 5f levels of plutonium too high and the empty ones too low, so the real gap may be much wider than r²SCAN's.", "r²SCAN+rVV10 can choose the wrong magnetic order, or give one to a crystal that really has none."], "caution": "Some of these results are doubtful; see the notes after them.", "structure": {"cell": {"a": 5.758, "b": 12.382, "c": 9.454}, "sites": [["Ba", "2a", 0, 0, 0], ["Ba", "4d", 0, 0.2592, 0.29], ["Pu", "2b", 0, 0.5, 0.9099], ["Se", "2a", 0, 0, 0.3566], ["Se", "4c", 0.294, 0, 0.6956], ["Se", "4d", 0, 0.2687, 0.9455], ["Se", "4d", 0, 0.4041, 0.618]], "relaxed_in": "r²SCAN+rVV10", "starting_structure": "a guess, made by putting other elements into another crystal's structure, and relaxing or resizing it with learned potentials"}, "values": {"refractive_index_at_long_wavelengths": 2.64, "electronic_permittivity": 6.98, "refractive_index_at_589_nm": 2.52, "refractive_index_at_589_nm_by_polarisation": {"along a": 2.66, "along b": 2.21, "along c": 2.66}, "birefringence_at_long_wavelengths": 0.182, "birefringence_at_589_nm": 0.445, "abbe_number": null, "onset_of_direct_absorption_at_1_per_μm_eV": 1.46, "onset_above_band_gap_eV": 0.32, "onset_of_direct_absorption_at_10_per_μm_eV": 1.63, "direct_absorption_at_589_nm_per_μm": 9.8, "efficiency_of_an_ideal_solar_cell_0.5_μm_thick_by_direct_absorption_percent": 24.1}, "ground_state": {"method": "r²SCAN+rVV10", "program": "dft", "energy_above_hull_meV_per_atom": 7, "magnetic_order": "ferromagnetic", "kind_of_order_is_decided_in_this_method": false}, "notes_on_the_results": {"notes": ["Every transition is moved up by 0.70 eV, which makes the least direct gap 1.30 eV, as in HSE06. The band gap in HSE06 is 1.14 eV, and without phonons nothing is absorbed between the two.", "The transition across r²SCAN+rVV10's least direct gap, at Γ, is forbidden or nearly so: its Kane energy 2|p|²/m is under 0.01 eV. The first transition at that point whose mean Kane energy is 1 eV or more lies 2.06 eV higher.", "The polarisations' onsets lie close together: their spread, from where one reaches 1 per μm to where all do, is 0.06 eV.", "Up to 8 eV, the mean ε₂, smoothed by 0.1 eV, has peaks of 3.9 at 1.7 eV, 3.8 at 3.4 eV and 10 at 6.9 eV.", "Light of 589 nm lies above the direct gap, so the index there is the real part of a complex one, which we haven't tested and which can change fast with the wavelength. The mean index doesn't rise from 656 nm to 486, where it is 2.71 and 2.65, so it has no Abbe number.", "Sunlight (AM1.5G) offers 42.9 mA/cm² above the band gap of 1.14 eV, of which a film 500 nm thick on a mirror, with no reflection at its front, absorbs 31.3 by direct transitions. With only the radiative loss of a perfect absorber with that gap, a film's efficiency would be 24.1%. That is as uncertain as the absorption near the edge.", "The shift exceeds the gap that it corrects, so the strength of the absorption near the edge is uncertain. Where that absorption is strong, the index is uncertain too, even at long wavelengths. In a magnet one shift for all transitions is crude, and those within an ion's own shell, which colour many such crystals, are missing. Its magnetic order, with its orbitals, has less symmetry than the given structure, and so adds to any difference between polarisations. Domains, or warmth, would average that part out. Local fields, which are strong in a molecule or a molecular ion, would lower the index most along its bonds, and can halve the birefringence. With Pu, spin–orbit coupling could lower the edge by anything from almost nothing to about 1.2 eV, and no value from this spectrum is corrected for that. If p, d or f levels of Pu form a band edge, spin–orbit coupling mixes them, which can brighten a weak or forbidden transition, though not one that parity forbids. r²SCAN+rVV10 misplaces the f levels of Pu, so the transitions from or to them are unreliable.", "The order of its spins splits polarisations that the given structure makes alike, so the spread of the onsets is unsure, and the birefringence may owe something to that order.", "The remaining notes are on the crystal's structure and ground state.", "The ground state's moments on plutonium are the spins alone, without the orbital moments that spin–orbit coupling brings. The real moments on plutonium, and their order, may be quite different, or they may vanish.", "The magnetic order is undecided, since an order that lay near or below parallel spins in rougher runs has no final run on this structure.", "A distortion to a lower symmetry strains the crystal by up to 0.5% and shifts atoms by up to 0.06 Å, which is averaged out in the structure that is given."]}, "run_times": {"this_property": ["HSE06 single point with band energies, 2 runs (11 atoms, 24 k-points, bands at 5 k-points, spin-polarised): 8.2 to 8.4 min each on 16 vCPUs (Intel Xeon).", "PBEsol+U single point, 2 runs (11 atoms, 12 k-points, spin-polarised): 33 s to 1.8 min each on 4 vCPUs (Intel Xeon).", "PBEsol+U search for the lowest filling of the orbitals (11 atoms, 12 k-points, spin-polarised, light settings): 3.1 min on 4 vCPUs (Intel Xeon).", "r²SCAN+rVV10 single point with independent-particle optics, 2 runs (11 atoms, 144 k-points, spin-polarised): 4.1 min (1 k-point for the optics, 45 empty bands) and 32 min (87 empty bands, k·p interpolation between the k-points) on 16 vCPUs (Intel Xeon).", "Together these used 15 vCPU-hours."]}}